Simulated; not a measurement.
{"formula": "LaPt4Zn", "space_group": "P-6m2", "property": "electric field gradients and quadrupole couplings", "method": {"name": "r²SCAN", "program": "dft", "known_error": "These runs use's own PAW data, which differ from the ground state's."}, "notes": ["The gradients are for atoms at rest. Vzz is the tensor's principal value of largest size. A coupling is the size of eQVzz/h, for the isotope's tabulated quadrupole moment Q (Stone, IAEA, INDC(NDS)-0833, 2021). A site's number counts its element's sites in the structure's order.", "Spin–orbit coupling is left out, which can move the gradients at and beside Pt. In our tests it moved some heavy elements' by next to nothing, and Bi's in Bi₂Se₃ by over half."], "caution": "Some of these results are doubtful; see the notes after them.", "structure": {"cell": {"a": 5.464, "c": 4.284}, "sites": [["La", "1a", 0, 0, 0], ["Pt", "1c", "1/3", "2/3", 0], ["Pt", "3k", 0.5018, 0.4982, 0.5], ["Zn", "1e", "2/3", "1/3", 0]], "relaxed_in": "r²SCAN", "starting_structure": "a guess, made by putting other elements into another crystal's structure, and relaxing or resizing it with learned potentials"}, "values": {"sites": {"La": {"Vzz_1e21_V_per_m2": 8.12, "asymmetry": 0.0, "isotope": "139La", "quadrupole_coupling_size_MHz": 40.4, "highest_NQR_line_MHz": 8.66}, "Pt1": {"Vzz_1e21_V_per_m2": -19.3, "asymmetry": 0.0, "Vzz_axis": "along c"}, "Pt2": {"Vzz_1e21_V_per_m2": -23.2, "asymmetry": 0.67, "Vzz_axis": "at right angles to c"}, "Zn": {"Vzz_1e21_V_per_m2": -9.05, "asymmetry": 0.0, "isotope": "67Zn", "quadrupole_coupling_size_MHz": 26.7, "highest_NQR_line_MHz": 8.01}}}, "ground_state": {"method": "r²SCAN", "program": "dft", "energy_above_hull_meV_per_atom": 51, "magnetic_order": "none"}, "notes_on_the_results": {"notes": ["By Löwdin's projections in the DFT code, Pt1's d orbitals hold 9.02 electrons, and dxy + dx²−y² − (dxz + dyz)/2 − dz² is +0.16, with z along the axis of Vzz; Pt2's d orbitals hold 9.07 electrons, and dxy + dx²−y² − (dxz + dyz)/2 − dz² is +0.12, with z along the axis of Vzz. These counts move charge from anions to cations, so they compare only between sites with like neighbours, and to about 0.03 electron. A positive imbalance makes Vzz more positive, but uneven p orbitals, which aren't counted, often outweigh it.", "The gradient at Pt1 and Pt2 is what is left of large parts that cancel.", "At La and Zn, a coarser mesh of k-points may change the gradient by up to a quarter, or by 0.04 × 10²¹ V/m² where it is small.", "We haven't compared a gradient at Pt1 and Pt2 with measurement, so the known error doesn't cover it.", "The remaining notes are on the crystal's structure and ground state.", "The crystal lies 51 meV per atom above another structure of this formula, one built by analogy with a form of LaNi₄Al, in space group Cmmm."]}, "run_times": {"this_property": ["r²SCAN single point with electric field gradients (6 atoms, 4,275 k-points): 2.4 min on 4 vCPUs (Intel Xeon).", "r²SCAN single point with electric field gradients on a coarser k-mesh as a check (6 atoms, 2,160 k-points): 23 s on 4 vCPUs (Intel Xeon).", "r²SCAN single point (6 atoms, 972 k-points): 21 s on 4 vCPUs (AMD EPYC).", "Together these used 12 vCPU-minutes."]}}